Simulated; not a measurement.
{"material": "amorphous Si₀.₈Ga₀.₂O₁.₉ on 4H-SiC", "family": "amorphous insulators on GaN and silicon carbide", "design": {"channel": "4H-SiC", "host": "Si", "guest": "Ga", "share": 0.2, "nitrogen": 0}, "what": "one periodic stack of amorphous Si₀.₈Ga₀.₂O₁.₉ and 4H-SiC(0001), with two interfaces", "formula": "Ga8C120H24O88Si152", "method": "Quenched from the melt with the learned potential PET-MAD, and partly relaxed in r²SCAN with the channel's inner planes held. The barriers use this stack's line-up, HSE06 edges for the channel, and dielectric-dependent PBE0 edges for the vibrating glass. The channel is two mirrored halves, whose backs are capped with hydrogen and face each other across a gap.", "check_against_measurements": {"summary": "Barriers for holes were compared with 18 photoemission values from three groups, mostly of simple oxides on GaN. A change of insulator within one group's values was 0.63 eV off, against 1.03 eV for predicting no change, but among the metal oxides alone it was hardly better than predicting no change. Barriers for electrons failed the same check (1.6 eV off, no better than no change), and oxynitrides, the interface's own dipole and the other properties are unchecked.", "properties": {"barrier for holes": {"bar": "missed, with an error in a change of 0.63 eV, where 0.5 was allowed and predicting no change gives 1.03", "least_change_taken_as_resolved": "0.65 eV"}}, "failed": {"barrier for electrons": "an error in a change of 1.63 eV, against a bar of 0.50 and 1.60 for predicting no change"}}, "known_limit": "Against 12 measured cases on GaN and SiC, ten of this method's conduction edges were within about 0.8 eV, as often high as low. MgO's was about 3 eV too low, and that of an oxide of Al and Ti 1.5 eV too high. So a change in the barrier for electrons between insulators was no better than predicting none.", "caveats": ["By our own rule, a cell is partly crystallised if its cations' strongest Bragg peak is over half a perfect crystal's. Glassy ones have 0.15 to 0.4 of it, and some lie between.", "The hybrid's gaps of these glasses can miss those of real films by about 2 eV either way. Silica's is 9.9 eV against a measured 8.9 (Afanas'ev and Stesmans, 2000), and MgO's barriers on GaN are 2.3 eV for holes and 0.1 for electrons, against a measured 1.2 and 2.8 (Supardan and colleagues, 2019)."], "against_photoemission": "This very pair wasn't compared. In the check's SiO₂ on 4H-SiC, the insulator's conduction edge over the channel's valence edge is 0.13 eV above one group's measured value, and the barrier for holes is 0.88 eV above one group's measured value. This design may miss by another amount.", "quench_ps": 13.8, "partly_crystallised": false, "strongest_bragg_peak_of_the_cations": 0.218, "barriers_ev": {"electrons": 2.781, "holes": 2.303}, "r2scan_gap_at_one_k_point_ev": 1.911, "largest_force_left_ev_angstrom": 0.066, "structure_from_learned_potential": {"lattice_angstrom": [[9.228, 5.328, 0.0], [-9.228, 5.328, 0.0], [0.0, 0.0, 48.145]], "sites_fractional": [["Si", 0.006, 0.5036, 0.5692], ["Si", 0.166, 0.8286, 0.5698], ["Si", 0.003, 0.9986, 0.5701], ["Si", 0.1679, 0.3344, 0.5689], ["Si", 0.3337, 0.6683, 0.5682], ["Si", 0.3331, 0.1699, 0.5693], ["Si", 0.4975, 0.4987, 0.5694], ["Si", 0.6676, 0.8425, 0.5706], ["Si", 0.4969, 0.0056, 0.5688], ["Si", 0.6714, 0.3303, 0.5681], ["Si", 0.8303, 0.6666, 0.5692], ["Si", 0.8383, 0.167, 0.5675], ["C", 0.1682, 0.6678, 0.5547], ["C", 0.3286, 0.0005, 0.5567], ["C", 0.1657, 0.1664, 0.5562], ["C", 0.3338, 0.501, 0.5557], ["C", 0.5003, 0.8379, 0.557], ["C", 0.5032, 0.334, 0.5563], ["C", 0.6637, 0.6699, 0.5578], ["C", 0.837, 0.999, 0.556], ["C", 0.6684, 0.164, 0.555], ["C", 0.8357, 0.5015, 0.557], ["C", 0.0001, 0.8316, 0.557], ["C", 0.0024, 0.3358, 0.5562], ["Si", 0.1668, 0.6669, 0.5164], ["Si", 0.332, 0.9999, 0.5171], ["Si", 0.1661, 0.1662, 0.5169], ["Si", 0.3333, 0.5001, 0.5167], ["Si", 0.5003, 0.8344, 0.5172], ["Si", 0.5004, 0.3334, 0.517], ["Si", 0.6657, 0.6674, 0.5175], ["Si", 0.834, 0.9993, 0.5169], ["Si", 0.6667, 0.1658, 0.5164], ["Si", 0.834, 0.5005, 0.5171], ["Si", 0.0002, 0.8331, 0.5172], ["Si", 0.0008, 0.3342, 0.5168], ["C", 0.1667, 0.5, 0.5039], ["C", 0.3333, 0.8333, 0.5039], ["C", 0.1667, 1.0, 0.5039], ["C", 0.3333, 0.3333, 0.5039], ["C", 0.5, 0.6667, 0.5039], ["C", 0.5, 0.1667, 0.5039], ["C", 0.6667, 0.5, 0.5039], ["C", 0.8333, 0.8333, 0.5039], ["C", 0.6667, 1.0, 0.5039], ["C", 0.8333, 0.3333, 0.5039], ["C", 0.0, 0.6667, 0.5039], ["C", 0.0, 0.1667, 0.5039], ["Si", 0.1667, 0.5, 0.4646], ["Si", 0.3333, 0.8333, 0.4646], ["Si", 0.1667, 1.0, 0.4646], ["Si", 0.3333, 0.3333, 0.4646], ["Si", 0.5, 0.6667, 0.4646], ["Si", 0.5, 0.1667, 0.4646], ["Si", 0.6667, 0.5, 0.4646], ["Si", 0.8333, 0.8333, 0.4646], ["Si", 0.6667, 1.0, 0.4646], ["Si", 0.8333, 0.3333, 0.4646], ["Si", 0.0, 0.6667, 0.4646], ["Si", 0.0, 0.1667, 0.4646], ["C", 0.1667, 0.6667, 0.4515], ["C", 0.3333, 0.0, 0.4515], ["C", 0.1667, 0.1667, 0.4515], ["C", 0.3333, 0.5, 0.4515], ["C", 0.5, 0.8333, 0.4515], ["C", 0.5, 0.3333, 0.4515], ["C", 0.6667, 0.6667, 0.4515], ["C", 0.8333, 0.0, 0.4515], ["C", 0.6667, 0.1667, 0.4515], ["C", 0.8333, 0.5, 0.4515], ["C", 0.0, 0.8333, 0.4515], ["C", 0.0, 0.3333, 0.4515], ["Si", 0.1667, 0.6667, 0.4123], ["Si", 0.3333, 0.0, 0.4123], ["Si", 0.1667, 0.1667, 0.4123], ["Si", 0.3333, 0.5, 0.4123], ["Si", 0.5, 0.8333, 0.4123], ["Si", 0.5, 0.3333, 0.4123], ["Si", 0.6667, 0.6667, 0.4123], ["Si", 0.8333, 0.0, 0.4123], ["Si", 0.6667, 0.1667, 0.4123], ["Si", 0.8333, 0.5, 0.4123], ["Si", 0.0, 0.8333, 0.4123], ["Si", 0.0, 0.3333, 0.4123], ["C", 1.0, 0.5, 0.3994], ["C", 0.1667, 0.8333, 0.3994], ["C", 0.0, 0.0, 0.3994], ["C", 0.1667, 0.3333, 0.3994], ["C", 0.3333, 0.6667, 0.3994], ["C", 0.3333, 0.1667, 0.3994], ["C", 0.5, 0.5, 0.3994], ["C", 0.6667, 0.8333, 0.3994], ["C", 0.5, 1.0, 0.3994], ["C", 0.6667, 0.3333, 0.3994], ["C", 0.8333, 0.6667, 0.3994], ["C", 0.8333, 0.1667, 0.3994], ["Si", 1.0, 0.5, 0.36], ["Si", 0.1667, 0.8333, 0.36], ["Si", 0.0, 0.0, 0.36], ["Si", 0.1667, 0.3333, 0.36], ["Si", 0.3333, 0.6667, 0.36], ["Si", 0.3333, 0.1667, 0.36], ["Si", 0.5, 0.5, 0.36], ["Si", 0.6667, 0.8333, 0.36], ["Si", 0.5, 1.0, 0.36], ["Si", 0.6667, 0.3333, 0.36], ["Si", 0.8333, 0.6667, 0.36], ["Si", 0.8333, 0.1667, 0.36], ["C", 0.1667, 0.6667, 0.3469], ["C", 0.3333, 0.0, 0.3469], ["C", 0.1667, 0.1667, 0.3469], ["C", 0.3333, 0.5, 0.3469], ["C", 0.5, 0.8333, 0.3469], ["C", 0.5, 0.3333, 0.3469], ["C", 0.6667, 0.6667, 0.3469], ["C", 0.8333, 0.0, 0.3469], ["C", 0.6667, 0.1667, 0.3469], ["C", 0.8333, 0.5, 0.3469], ["C", 0.0, 0.8333, 0.3469], ["C", 0.0, 0.3333, 0.3469], ["H", 0.1667, 0.6667, 0.3247], ["H", 0.3333, 0.0, 0.3247], ["H", 0.1667, 0.1667, 0.3247], ["H", 0.3333, 0.5, 0.3247], ["H", 0.5, 0.8333, 0.3247], ["H", 0.5, 0.3333, 0.3247], ["H", 0.6667, 0.6667, 0.3247], ["H", 0.8333, 0.0, 0.3247], ["H", 0.6667, 0.1667, 0.3247], ["H", 0.8333, 0.5, 0.3247], ["H", 0.0, 0.8333, 0.3247], ["H", 0.0, 0.3333, 0.3247], ["Si", 0.0043, 0.5049, 0.9974], ["Si", 0.1755, 0.8343, 0.9994], ["Si", 0.9994, 0.0054, 0.9986], ["Si", 0.1677, 0.3366, 0.003], ["Si", 0.333, 0.6703, 0.0034], ["Si", 0.3237, 0.1693, 0.9983], ["Si", 0.4986, 0.5036, 0.0052], ["Si", 0.6635, 0.8441, 0.9992], ["Si", 0.4955, 0.0099, 0.9999], ["Si", 0.6614, 0.3368, 0.9997], ["Si", 0.8244, 0.6651, 0.998], ["Si", 0.8345, 0.1735, 0.001], ["C", 0.1644, 0.666, 0.0138], ["C", 0.33, 0.0065, 0.0132], ["C", 0.1625, 0.1685, 0.0139], ["C", 0.3331, 0.5033, 0.0157], ["C", 0.4977, 0.8415, 0.013], ["C", 0.4956, 0.3338, 0.0136], ["C", 0.666, 0.6746, 0.013], ["C", 0.8323, 0.0035, 0.0127], ["C", 0.6647, 0.172, 0.0125], ["C", 0.8333, 0.5024, 0.0109], ["C", 0.999, 0.8324, 0.0093], ["C", 0.0021, 0.3401, 0.0131], ["Si", 0.1655, 0.6662, 0.0527], ["Si", 0.3325, 0.0013, 0.0522], ["Si", 0.1658, 0.1663, 0.0526], ["Si", 0.333, 0.5001, 0.0541], ["Si", 0.5001, 0.8356, 0.0524], ["Si", 0.4989, 0.3322, 0.0527], ["Si", 0.6676, 0.669, 0.0526], ["Si", 0.8333, 0.0005, 0.052], ["Si", 0.6659, 0.1676, 0.0521], ["Si", 0.8341, 0.5006, 0.0514], ["Si", 0.9998, 0.8328, 0.051], ["Si", 0.0003, 0.3349, 0.0524], ["C", 0.1667, 0.5, 0.0653], ["C", 0.3333, 0.8333, 0.0653], ["C", 0.1667, 1.0, 0.0653], ["C", 0.3333, 0.3333, 0.0653], ["C", 0.5, 0.6667, 0.0653], ["C", 0.5, 0.1667, 0.0653], ["C", 0.6667, 0.5, 0.0653], ["C", 0.8333, 0.8333, 0.0653], ["C", 0.6667, 1.0, 0.0653], ["C", 0.8333, 0.3333, 0.0653], ["C", 0.0, 0.6667, 0.0653], ["C", 0.0, 0.1667, 0.0653], ["Si", 0.1667, 0.5, 0.1046], ["Si", 0.3333, 0.8333, 0.1046], ["Si", 0.1667, 1.0, 0.1046], ["Si", 0.3333, 0.3333, 0.1046], ["Si", 0.5, 0.6667, 0.1046], ["Si", 0.5, 0.1667, 0.1046], ["Si", 0.6667, 0.5, 0.1046], ["Si", 0.8333, 0.8333, 0.1046], ["Si", 0.6667, 1.0, 0.1046], ["Si", 0.8333, 0.3333, 0.1046], ["Si", 0.0, 0.6667, 0.1046], ["Si", 0.0, 0.1667, 0.1046], ["C", 0.1667, 0.6667, 0.1177], ["C", 0.3333, 0.0, 0.1177], ["C", 0.1667, 0.1667, 0.1177], ["C", 0.3333, 0.5, 0.1177], ["C", 0.5, 0.8333, 0.1177], ["C", 0.5, 0.3333, 0.1177], ["C", 0.6667, 0.6667, 0.1177], ["C", 0.8333, 0.0, 0.1177], ["C", 0.6667, 0.1667, 0.1177], ["C", 0.8333, 0.5, 0.1177], ["C", 0.0, 0.8333, 0.1177], ["C", 0.0, 0.3333, 0.1177], ["Si", 0.1667, 0.6667, 0.1569], ["Si", 0.3333, 0.0, 0.1569], ["Si", 0.1667, 0.1667, 0.1569], ["Si", 0.3333, 0.5, 0.1569], ["Si", 0.5, 0.8333, 0.1569], ["Si", 0.5, 0.3333, 0.1569], ["Si", 0.6667, 0.6667, 0.1569], ["Si", 0.8333, 0.0, 0.1569], ["Si", 0.6667, 0.1667, 0.1569], ["Si", 0.8333, 0.5, 0.1569], ["Si", 0.0, 0.8333, 0.1569], ["Si", 0.0, 0.3333, 0.1569], ["C", 1.0, 0.5, 0.1699], ["C", 0.1667, 0.8333, 0.1699], ["C", 0.0, 0.0, 0.1699], ["C", 0.1667, 0.3333, 0.1699], ["C", 0.3333, 0.6667, 0.1699], ["C", 0.3333, 0.1667, 0.1699], ["C", 0.5, 0.5, 0.1699], ["C", 0.6667, 0.8333, 0.1699], ["C", 0.5, 1.0, 0.1699], ["C", 0.6667, 0.3333, 0.1699], ["C", 0.8333, 0.6667, 0.1699], ["C", 0.8333, 0.1667, 0.1699], ["Si", 1.0, 0.5, 0.2092], ["Si", 0.1667, 0.8333, 0.2092], ["Si", 0.0, 0.0, 0.2092], ["Si", 0.1667, 0.3333, 0.2092], ["Si", 0.3333, 0.6667, 0.2092], ["Si", 0.3333, 0.1667, 0.2092], ["Si", 0.5, 0.5, 0.2092], ["Si", 0.6667, 0.8333, 0.2092], ["Si", 0.5, 1.0, 0.2092], ["Si", 0.6667, 0.3333, 0.2092], ["Si", 0.8333, 0.6667, 0.2092], ["Si", 0.8333, 0.1667, 0.2092], ["C", 0.1667, 0.6667, 0.2223], ["C", 0.3333, 0.0, 0.2223], ["C", 0.1667, 0.1667, 0.2223], ["C", 0.3333, 0.5, 0.2223], ["C", 0.5, 0.8333, 0.2223], ["C", 0.5, 0.3333, 0.2223], ["C", 0.6667, 0.6667, 0.2223], ["C", 0.8333, 0.0, 0.2223], ["C", 0.6667, 0.1667, 0.2223], ["C", 0.8333, 0.5, 0.2223], ["C", 0.0, 0.8333, 0.2223], ["C", 0.0, 0.3333, 0.2223], ["H", 0.1667, 0.6667, 0.2445], ["H", 0.3333, 0.0, 0.2445], ["H", 0.1667, 0.1667, 0.2445], ["H", 0.3333, 0.5, 0.2445], ["H", 0.5, 0.8333, 0.2445], ["H", 0.5, 0.3333, 0.2445], ["H", 0.6667, 0.6667, 0.2445], ["H", 0.8333, 0.0, 0.2445], ["H", 0.6667, 0.1667, 0.2445], ["H", 0.8333, 0.5, 0.2445], ["H", 0.0, 0.8333, 0.2445], ["H", 0.0, 0.3333, 0.2445], ["O", 0.3491, 0.2208, 0.7522], ["O", 0.1421, 0.7947, 0.6873], ["O", 0.4882, 0.0339, 0.6023], ["O", 0.3224, 0.6723, 0.602], ["Si", 0.8084, 0.6351, 0.6352], ["O", 0.5678, 0.461, 0.921], ["O", 0.3367, 0.1715, 0.8096], ["O", 0.544, 0.2, 0.7229], ["Ga", 0.9769, 0.7925, 0.6893], ["O", 0.3326, 0.1936, 0.6033], ["O", 0.017, 0.2248, 0.9276], ["O", 0.7795, 0.447, 0.7359], ["O", 0.6547, 0.8584, 0.9656], ["O", 0.1863, 0.3333, 0.6028], ["Si", 0.4557, 0.2007, 0.8346], ["Si", 0.5813, 0.7463, 0.8154], ["Si", 0.9107, 0.8625, 0.7432], ["Si", 0.329, 0.3356, 0.6165], ["Si", 0.0905, 0.825, 0.9107], ["Si", 0.4094, 0.421, 0.9077], ["Si", 0.7181, 0.2983, 0.7172], ["O", 0.2838, 0.672, 0.8675], ["Si", 0.7596, 0.0301, 0.6228], ["O", 0.9203, 0.8, 0.6488], ["Si", 0.2154, 0.2199, 0.6742], ["O", 0.2501, 0.7534, 0.7459], ["O", 0.3411, 0.6491, 0.9696], ["O", 0.7129, 0.7166, 0.8227], ["O", 0.2582, 0.927, 0.922], ["O", 0.5796, 0.5007, 0.7822], ["O", 0.5946, 0.876, 0.8337], ["O", 0.9349, 0.9881, 0.8341], ["O", 0.7176, 0.0689, 0.9249], ["Si", 0.1844, 0.671, 0.6827], ["O", 0.8267, 0.7769, 0.8717], ["Si", 0.3873, 0.7474, 0.7307], ["O", 0.4308, 0.5941, 0.821], ["O", 0.9871, 0.6751, 0.9286], ["O", 0.4576, 0.8469, 0.9297], ["Si", 0.7262, 0.5542, 0.7231], ["O", 0.4892, 0.5034, 0.9689], ["O", 0.7196, 0.3519, 0.6856], ["Ga", 0.6834, 0.9561, 0.7619], ["O", 0.11, 0.6996, 0.7926], ["O", 0.3035, 0.1746, 0.9651], ["Si", 0.8648, 0.212, 0.9349], ["O", 0.3614, 0.5232, 0.9245], ["O", 0.518, 0.094, 0.8351], ["O", 0.4721, 0.4772, 0.6033], ["O", 0.5867, 0.7727, 0.7821], ["O", 0.8523, 0.1616, 0.6011], ["O", 0.1021, 0.2578, 0.6878], ["O", 0.1017, 0.2512, 0.8557], ["Si", 0.5942, 0.1704, 0.6222], ["Si", 0.8627, 0.8148, 0.8385], ["O", 0.7701, 0.6321, 0.9643], ["Si", 0.4381, 0.2714, 0.7233], ["O", 0.3261, 0.2206, 0.6973], ["O", 0.3671, 0.1748, 0.8637], ["O", 0.8247, 0.5061, 0.8018], ["Ga", 0.3594, 0.574, 0.8541], ["Si", 0.3399, 0.5113, 0.9569], ["O", 0.8075, 0.6248, 0.6947], ["O", 0.0379, 0.8336, 0.7561], ["O", 0.4855, 0.0258, 0.966], ["O", 0.3121, 0.9788, 0.7746], ["Ga", 0.9981, 0.3318, 0.7002], ["O", 0.8179, 0.6698, 0.6029], ["O", 0.036, 0.521, 0.6028], ["O", 0.9579, 0.9156, 0.7115], ["Si", 0.1773, 0.8177, 0.767], ["O", 0.007, 0.9195, 0.9116], ["Si", 0.1185, 0.633, 0.8716], ["O", 0.1073, 0.7756, 0.88], ["Si", 0.8532, 0.8911, 0.8959], ["Ga", 0.1418, 0.1662, 0.9428], ["O", 0.7528, 0.6919, 0.7429], ["Si", 0.6319, 0.9007, 0.9337], ["Si", 0.9865, 0.9725, 0.6378], ["O", 0.0769, 0.5359, 0.9009], ["O", 0.6474, 0.539, 0.6497], ["Si", 0.6867, 0.4091, 0.6577], ["O", 0.8533, 0.3556, 0.9263], ["O", 0.6753, 0.8791, 0.6045], ["O", 0.8877, 0.0442, 0.8835], ["O", 0.6385, 0.3541, 0.9658], ["O", 0.5543, 0.2556, 0.6451], ["O", 0.059, 0.5158, 0.6942], ["O", 0.6851, 0.3091, 0.6013], ["Si", 0.3582, 0.9064, 0.9451], ["O", 0.1967, 0.6581, 0.6488], ["O", 0.6983, 0.0886, 0.7854], ["Si", 0.933, 0.1176, 0.8522], ["O", 0.6706, 0.0932, 0.6394], ["O", 0.8308, 0.1741, 0.8417], ["O", 0.3974, 0.4507, 0.8751], ["O", 0.8273, 0.2347, 0.7179], ["O", 0.8417, 0.1963, 0.9684], ["O", 0.1655, 0.8026, 0.6039], ["Si", 0.6286, 0.4876, 0.9524], ["Si", 0.1782, 0.6631, 0.6164], ["O", 0.3948, 0.6038, 0.7408], ["O", 0.0274, 0.5162, 0.9632], ["O", 0.2023, 0.3613, 0.9684], ["O", 0.0112, 0.9899, 0.6045], ["O", 0.8498, 0.5112, 0.643], ["O", 0.5704, 0.2569, 0.782], ["O", 0.5826, 0.3712, 0.8303], ["O", 0.7068, 0.8255, 0.9154], ["O", 0.862, 0.0119, 0.6451], ["O", 0.5442, 0.89, 0.7346], ["Ga", 0.5418, 0.6113, 0.7601], ["O", 0.5474, 0.4508, 0.7213], ["Si", 0.9875, 0.5212, 0.9294], ["Si", 0.6462, 0.4161, 0.7985], ["Si", 0.3922, 0.1533, 0.779], ["O", 0.3379, 0.7205, 0.6977], ["O", 0.0047, 0.0219, 0.9654], ["O", 0.9721, 0.7656, 0.8275], ["Si", 0.979, 0.6277, 0.8153], ["Ga", 0.2427, 0.2316, 0.8695], ["O", 0.2247, 0.821, 0.9678], ["Ga", 0.6606, 0.0661, 0.8218], ["O", 0.3137, 0.3324, 0.6495], ["O", 0.0264, 0.5666, 0.843], ["O", 0.8599, 0.9606, 0.7585], ["O", 0.1242, 0.0625, 0.6576], ["O", 0.2775, 0.2533, 0.9112]]}, "structure_after_r2scan": {"lattice_angstrom": [[9.228, 5.328, 0.0], [-9.228, 5.328, 0.0], [0.0, 0.0, 48.145]], "sites_fractional": [["Si", 0.0072, 0.5015, 0.5691], ["Si", 0.1676, 0.8264, 0.5698], ["Si", 0.0044, 0.9957, 0.5701], ["Si", 0.1697, 0.3324, 0.5692], ["Si", 0.3353, 0.666, 0.5679], ["Si", 0.3346, 0.1677, 0.5691], ["Si", 0.499, 0.4965, 0.5695], ["Si", 0.6694, 0.8404, 0.5704], ["Si", 0.4985, 0.0031, 0.5688], ["Si", 0.6726, 0.3276, 0.5683], ["Si", 0.8313, 0.6639, 0.5695], ["Si", 0.8401, 0.1647, 0.5677], ["C", 0.1696, 0.6659, 0.5545], ["C", 0.3301, 0.9984, 0.5567], ["C", 0.1666, 0.1642, 0.5562], ["C", 0.3352, 0.4991, 0.5557], ["C", 0.5018, 0.8359, 0.5568], ["C", 0.5051, 0.3323, 0.5563], ["C", 0.6652, 0.6679, 0.5579], ["C", 0.8387, 0.9972, 0.5559], ["C", 0.6701, 0.162, 0.555], ["C", 0.8365, 0.4994, 0.557], ["C", 0.001, 0.8289, 0.5571], ["C", 0.0037, 0.3337, 0.5564], ["Si", 0.1669, 0.6666, 0.5164], ["Si", 0.3321, 0.9995, 0.5172], ["Si", 0.1661, 0.1658, 0.5171], ["Si", 0.3334, 0.4997, 0.5169], ["Si", 0.5005, 0.8341, 0.5172], ["Si", 0.5009, 0.3331, 0.5171], ["Si", 0.6658, 0.6671, 0.5176], ["Si", 0.8344, 0.999, 0.517], ["Si", 0.667, 0.1654, 0.5165], ["Si", 0.8341, 0.5001, 0.5173], ["Si", 0.0003, 0.8326, 0.5174], ["Si", 0.0011, 0.3337, 0.517], ["C", 0.1667, 0.5, 0.5039], ["C", 0.3333, 0.8333, 0.5039], ["C", 0.1667, 1.0, 0.5039], ["C", 0.3333, 0.3333, 0.5039], ["C", 0.5, 0.6667, 0.5039], ["C", 0.5, 0.1667, 0.5039], ["C", 0.6667, 0.5, 0.5039], ["C", 0.8333, 0.8333, 0.5039], ["C", 0.6667, 1.0, 0.5039], ["C", 0.8333, 0.3333, 0.5039], ["C", 0.0, 0.6667, 0.5039], ["C", 0.0, 0.1667, 0.5039], ["Si", 0.1667, 0.5, 0.4646], ["Si", 0.3333, 0.8333, 0.4646], ["Si", 0.1667, 1.0, 0.4646], ["Si", 0.3333, 0.3333, 0.4646], ["Si", 0.5, 0.6667, 0.4646], ["Si", 0.5, 0.1667, 0.4646], ["Si", 0.6667, 0.5, 0.4646], ["Si", 0.8333, 0.8333, 0.4646], ["Si", 0.6667, 1.0, 0.4646], ["Si", 0.8333, 0.3333, 0.4646], ["Si", 0.0, 0.6667, 0.4646], ["Si", 0.0, 0.1667, 0.4646], ["C", 0.1667, 0.6667, 0.4515], ["C", 0.3333, 0.0, 0.4515], ["C", 0.1667, 0.1667, 0.4515], ["C", 0.3333, 0.5, 0.4515], ["C", 0.5, 0.8333, 0.4515], ["C", 0.5, 0.3333, 0.4515], ["C", 0.6667, 0.6667, 0.4515], ["C", 0.8333, 0.0, 0.4515], ["C", 0.6667, 0.1667, 0.4515], ["C", 0.8333, 0.5, 0.4515], ["C", 0.0, 0.8333, 0.4515], ["C", 0.0, 0.3333, 0.4515], ["Si", 0.1667, 0.6667, 0.4123], ["Si", 0.3333, 0.0, 0.4123], ["Si", 0.1667, 0.1667, 0.4123], ["Si", 0.3333, 0.5, 0.4123], ["Si", 0.5, 0.8333, 0.4123], ["Si", 0.5, 0.3333, 0.4123], ["Si", 0.6667, 0.6667, 0.4123], ["Si", 0.8333, 0.0, 0.4123], ["Si", 0.6667, 0.1667, 0.4123], ["Si", 0.8333, 0.5, 0.4123], ["Si", 0.0, 0.8333, 0.4123], ["Si", 0.0, 0.3333, 0.4123], ["C", 1.0, 0.5, 0.3994], ["C", 0.1667, 0.8333, 0.3994], ["C", 0.0, 0.0, 0.3994], ["C", 0.1667, 0.3333, 0.3994], ["C", 0.3333, 0.6667, 0.3994], ["C", 0.3333, 0.1667, 0.3994], ["C", 0.5, 0.5, 0.3994], ["C", 0.6667, 0.8333, 0.3994], ["C", 0.5, 1.0, 0.3994], ["C", 0.6667, 0.3333, 0.3994], ["C", 0.8333, 0.6667, 0.3994], ["C", 0.8333, 0.1667, 0.3994], ["Si", 1.0, 0.5, 0.36], ["Si", 0.1667, 0.8333, 0.36], ["Si", 0.0, 0.0, 0.36], ["Si", 0.1667, 0.3333, 0.36], ["Si", 0.3333, 0.6667, 0.36], ["Si", 0.3333, 0.1667, 0.36], ["Si", 0.5, 0.5, 0.36], ["Si", 0.6667, 0.8333, 0.36], ["Si", 0.5, 1.0, 0.36], ["Si", 0.6667, 0.3333, 0.36], ["Si", 0.8333, 0.6667, 0.36], ["Si", 0.8333, 0.1667, 0.36], ["C", 0.1667, 0.6667, 0.3469], ["C", 0.3333, 0.0, 0.3469], ["C", 0.1667, 0.1667, 0.3469], ["C", 0.3333, 0.5, 0.3469], ["C", 0.5, 0.8333, 0.3469], ["C", 0.5, 0.3333, 0.3469], ["C", 0.6667, 0.6667, 0.3469], ["C", 0.8333, 0.0, 0.3469], ["C", 0.6667, 0.1667, 0.3469], ["C", 0.8333, 0.5, 0.3469], ["C", 0.0, 0.8333, 0.3469], ["C", 0.0, 0.3333, 0.3469], ["H", 0.1667, 0.6667, 0.3247], ["H", 0.3333, 0.0, 0.3247], ["H", 0.1667, 0.1667, 0.3247], ["H", 0.3333, 0.5, 0.3247], ["H", 0.5, 0.8333, 0.3247], ["H", 0.5, 0.3333, 0.3247], ["H", 0.6667, 0.6667, 0.3247], ["H", 0.8333, 0.0, 0.3247], ["H", 0.6667, 0.1667, 0.3247], ["H", 0.8333, 0.5, 0.3247], ["H", 0.0, 0.8333, 0.3247], ["H", 0.0, 0.3333, 0.3247], ["Si", 0.0037, 0.5004, 0.9978], ["Si", 0.1751, 0.8314, 0.9993], ["Si", 0.0, 0.0027, 0.9982], ["Si", 0.1673, 0.3339, 0.0027], ["Si", 0.3328, 0.6675, 0.0031], ["Si", 0.3242, 0.1665, 0.9982], ["Si", 0.499, 0.501, 0.005], ["Si", 0.6635, 0.84, 0.9991], ["Si", 0.4954, 0.0061, 0.9994], ["Si", 0.662, 0.3348, 0.9996], ["Si", 0.8251, 0.6631, 0.998], ["Si", 0.8343, 0.1693, 0.0006], ["C", 0.1642, 0.6633, 0.0138], ["C", 0.3305, 0.0038, 0.0131], ["C", 0.163, 0.1665, 0.0138], ["C", 0.3331, 0.5008, 0.0156], ["C", 0.498, 0.8386, 0.0129], ["C", 0.496, 0.3316, 0.0136], ["C", 0.666, 0.672, 0.0131], ["C", 0.8323, 0.0004, 0.0126], ["C", 0.665, 0.1693, 0.0121], ["C", 0.8339, 0.5005, 0.0111], ["C", 0.9995, 0.8305, 0.0093], ["C", 0.0011, 0.3361, 0.0131], ["Si", 0.1654, 0.6656, 0.0525], ["Si", 0.3326, 0.0009, 0.052], ["Si", 0.1658, 0.166, 0.0524], ["Si", 0.333, 0.4997, 0.0539], ["Si", 0.5, 0.8351, 0.0523], ["Si", 0.4987, 0.3316, 0.0526], ["Si", 0.6676, 0.6687, 0.0525], ["Si", 0.8333, 0.9999, 0.0518], ["Si", 0.6658, 0.1671, 0.0519], ["Si", 0.8342, 0.5003, 0.0514], ["Si", 0.9998, 0.8323, 0.0509], ["Si", 0.0002, 0.334, 0.0523], ["C", 0.1667, 0.5, 0.0653], ["C", 0.3333, 0.8333, 0.0653], ["C", 0.1667, 1.0, 0.0653], ["C", 0.3333, 0.3333, 0.0653], ["C", 0.5, 0.6667, 0.0653], ["C", 0.5, 0.1667, 0.0653], ["C", 0.6667, 0.5, 0.0653], ["C", 0.8333, 0.8333, 0.0653], ["C", 0.6667, 1.0, 0.0653], ["C", 0.8333, 0.3333, 0.0653], ["C", 0.0, 0.6667, 0.0653], ["C", 0.0, 0.1667, 0.0653], ["Si", 0.1667, 0.5, 0.1046], ["Si", 0.3333, 0.8333, 0.1046], ["Si", 0.1667, 1.0, 0.1046], ["Si", 0.3333, 0.3333, 0.1046], ["Si", 0.5, 0.6667, 0.1046], ["Si", 0.5, 0.1667, 0.1046], ["Si", 0.6667, 0.5, 0.1046], ["Si", 0.8333, 0.8333, 0.1046], ["Si", 0.6667, 1.0, 0.1046], ["Si", 0.8333, 0.3333, 0.1046], ["Si", 0.0, 0.6667, 0.1046], ["Si", 0.0, 0.1667, 0.1046], ["C", 0.1667, 0.6667, 0.1177], ["C", 0.3333, 0.0, 0.1177], ["C", 0.1667, 0.1667, 0.1177], ["C", 0.3333, 0.5, 0.1177], ["C", 0.5, 0.8333, 0.1177], ["C", 0.5, 0.3333, 0.1177], ["C", 0.6667, 0.6667, 0.1177], ["C", 0.8333, 0.0, 0.1177], ["C", 0.6667, 0.1667, 0.1177], ["C", 0.8333, 0.5, 0.1177], ["C", 0.0, 0.8333, 0.1177], ["C", 0.0, 0.3333, 0.1177], ["Si", 0.1667, 0.6667, 0.1569], ["Si", 0.3333, 0.0, 0.1569], ["Si", 0.1667, 0.1667, 0.1569], ["Si", 0.3333, 0.5, 0.1569], ["Si", 0.5, 0.8333, 0.1569], ["Si", 0.5, 0.3333, 0.1569], ["Si", 0.6667, 0.6667, 0.1569], ["Si", 0.8333, 0.0, 0.1569], ["Si", 0.6667, 0.1667, 0.1569], ["Si", 0.8333, 0.5, 0.1569], ["Si", 0.0, 0.8333, 0.1569], ["Si", 0.0, 0.3333, 0.1569], ["C", 1.0, 0.5, 0.1699], ["C", 0.1667, 0.8333, 0.1699], ["C", 0.0, 0.0, 0.1699], ["C", 0.1667, 0.3333, 0.1699], ["C", 0.3333, 0.6667, 0.1699], ["C", 0.3333, 0.1667, 0.1699], ["C", 0.5, 0.5, 0.1699], ["C", 0.6667, 0.8333, 0.1699], ["C", 0.5, 1.0, 0.1699], ["C", 0.6667, 0.3333, 0.1699], ["C", 0.8333, 0.6667, 0.1699], ["C", 0.8333, 0.1667, 0.1699], ["Si", 1.0, 0.5, 0.2092], ["Si", 0.1667, 0.8333, 0.2092], ["Si", 0.0, 0.0, 0.2092], ["Si", 0.1667, 0.3333, 0.2092], ["Si", 0.3333, 0.6667, 0.2092], ["Si", 0.3333, 0.1667, 0.2092], ["Si", 0.5, 0.5, 0.2092], ["Si", 0.6667, 0.8333, 0.2092], ["Si", 0.5, 1.0, 0.2092], ["Si", 0.6667, 0.3333, 0.2092], ["Si", 0.8333, 0.6667, 0.2092], ["Si", 0.8333, 0.1667, 0.2092], ["C", 0.1667, 0.6667, 0.2223], ["C", 0.3333, 0.0, 0.2223], ["C", 0.1667, 0.1667, 0.2223], ["C", 0.3333, 0.5, 0.2223], ["C", 0.5, 0.8333, 0.2223], ["C", 0.5, 0.3333, 0.2223], ["C", 0.6667, 0.6667, 0.2223], ["C", 0.8333, 0.0, 0.2223], ["C", 0.6667, 0.1667, 0.2223], ["C", 0.8333, 0.5, 0.2223], ["C", 0.0, 0.8333, 0.2223], ["C", 0.0, 0.3333, 0.2223], ["H", 0.1667, 0.6667, 0.2445], ["H", 0.3333, 0.0, 0.2445], ["H", 0.1667, 0.1667, 0.2445], ["H", 0.3333, 0.5, 0.2445], ["H", 0.5, 0.8333, 0.2445], ["H", 0.5, 0.3333, 0.2445], ["H", 0.6667, 0.6667, 0.2445], ["H", 0.8333, 0.0, 0.2445], ["H", 0.6667, 0.1667, 0.2445], ["H", 0.8333, 0.5, 0.2445], ["H", 0.0, 0.8333, 0.2445], ["H", 0.0, 0.3333, 0.2445], ["O", 0.3594, 0.1786, 0.7509], ["O", 0.1454, 0.7728, 0.689], ["O", 0.4911, 0.0298, 0.6023], ["O", 0.3246, 0.6688, 0.6017], ["Si", 0.8119, 0.6258, 0.6353], ["O", 0.5714, 0.4586, 0.921], ["O", 0.3426, 0.1345, 0.8081], ["O", 0.558, 0.1692, 0.7204], ["Ga", 0.9797, 0.7707, 0.6901], ["O", 0.3352, 0.1898, 0.6031], ["O", 0.0187, 0.2132, 0.9268], ["O", 0.7929, 0.4142, 0.7347], ["O", 0.654, 0.8482, 0.9655], ["O", 0.1905, 0.3306, 0.6031], ["Si", 0.449, 0.161, 0.8352], ["Si", 0.5732, 0.6797, 0.8137], ["Si", 0.9157, 0.8266, 0.7453], ["Si", 0.3329, 0.3312, 0.6165], ["Si", 0.0855, 0.8018, 0.9108], ["Si", 0.4127, 0.4188, 0.9075], ["Si", 0.7314, 0.2697, 0.7148], ["O", 0.2907, 0.6667, 0.8683], ["Si", 0.7659, 0.025, 0.6229], ["O", 0.9248, 0.7896, 0.6493], ["Si", 0.2311, 0.2036, 0.6741], ["O", 0.2516, 0.7082, 0.7468], ["O", 0.3405, 0.6445, 0.9694], ["O", 0.7203, 0.6813, 0.8214], ["O", 0.2542, 0.909, 0.9212], ["O", 0.5831, 0.4576, 0.7825], ["O", 0.5594, 0.793, 0.8358], ["O", 0.9321, 0.9524, 0.8347], ["O", 0.7202, 0.0527, 0.9243], ["Si", 0.1889, 0.6512, 0.6826], ["O", 0.8159, 0.7436, 0.8721], ["Si", 0.3892, 0.7069, 0.7305], ["O", 0.4245, 0.5322, 0.8216], ["O", 0.9837, 0.653, 0.9288], ["O", 0.4568, 0.8368, 0.9296], ["Si", 0.739, 0.5232, 0.7237], ["O", 0.4904, 0.5, 0.9688], ["O", 0.7349, 0.331, 0.6838], ["Ga", 0.6774, 0.9023, 0.7637], ["O", 0.1141, 0.6647, 0.7939], ["O", 0.3059, 0.1714, 0.9649], ["Si", 0.8655, 0.1968, 0.9345], ["O", 0.3645, 0.5203, 0.9246], ["O", 0.4962, 0.0409, 0.8379], ["O", 0.4748, 0.4736, 0.6034], ["O", 0.5752, 0.7129, 0.7811], ["O", 0.8576, 0.157, 0.6012], ["O", 0.1231, 0.2397, 0.6903], ["O", 0.0918, 0.222, 0.8548], ["Si", 0.5985, 0.1643, 0.6223], ["Si", 0.8635, 0.7803, 0.8392], ["O", 0.7716, 0.63, 0.9644], ["Si", 0.4498, 0.2363, 0.7224], ["O", 0.345, 0.1968, 0.6955], ["O", 0.3585, 0.1587, 0.8624], ["O", 0.8305, 0.47, 0.8025], ["Ga", 0.3988, 0.6079, 0.8529], ["Si", 0.3409, 0.5076, 0.9568], ["O", 0.8143, 0.5973, 0.695], ["O", 0.0454, 0.7975, 0.7566], ["O", 0.4841, 0.0176, 0.9654], ["O", 0.3208, 0.9388, 0.7742], ["Ga", 0.0137, 0.3113, 0.7], ["O", 0.8172, 0.6632, 0.6032], ["O", 0.0392, 0.5184, 0.6025], ["O", 0.9595, 0.8871, 0.7138], ["Si", 0.1829, 0.7783, 0.7677], ["O", 0.9954, 0.888, 0.9122], ["Si", 0.1228, 0.6122, 0.8728], ["O", 0.0995, 0.7487, 0.8803], ["Si", 0.8451, 0.86, 0.8964], ["Ga", 0.1471, 0.163, 0.9427], ["O", 0.762, 0.6551, 0.7443], ["Si", 0.6298, 0.8855, 0.9334], ["Si", 0.9915, 0.9622, 0.6379], ["O", 0.0874, 0.5202, 0.9026], ["O", 0.6539, 0.5286, 0.6506], ["Si", 0.6971, 0.4001, 0.658], ["O", 0.8536, 0.34, 0.9259], ["O", 0.6789, 0.8758, 0.6043], ["O", 0.8848, 0.0138, 0.884], ["O", 0.6406, 0.3518, 0.9658], ["O", 0.5594, 0.2495, 0.6453], ["O", 0.0645, 0.4908, 0.6921], ["O", 0.6878, 0.3037, 0.6014], ["Si", 0.3569, 0.8962, 0.9448], ["O", 0.2009, 0.6517, 0.6485], ["O", 0.6667, 0.013, 0.7893], ["Si", 0.9285, 0.0823, 0.8526], ["O", 0.6763, 0.0877, 0.6392], ["O", 0.809, 0.1178, 0.8423], ["O", 0.402, 0.451, 0.8752], ["O", 0.8388, 0.2048, 0.7155], ["O", 0.8423, 0.1841, 0.9679], ["O", 0.1684, 0.7991, 0.6039], ["Si", 0.6316, 0.4856, 0.9523], ["Si", 0.1814, 0.6595, 0.6162], ["O", 0.3963, 0.5598, 0.7383], ["O", 0.0267, 0.502, 0.9639], ["O", 0.203, 0.3578, 0.9681], ["O", 0.0139, 0.9823, 0.6045], ["O", 0.8573, 0.504, 0.6424], ["O", 0.5803, 0.2165, 0.7814], ["O", 0.5886, 0.3246, 0.8302], ["O", 0.6962, 0.8012, 0.9152], ["O", 0.8686, 0.0045, 0.645], ["O", 0.5471, 0.8475, 0.735], ["Ga", 0.5367, 0.5543, 0.758], ["O", 0.5581, 0.4186, 0.7229], ["Si", 0.9894, 0.503, 0.93], ["Si", 0.652, 0.3737, 0.7987], ["Si", 0.402, 0.1135, 0.7784], ["O", 0.3409, 0.6933, 0.6975], ["O", 0.0085, 0.0171, 0.965], ["O", 0.974, 0.731, 0.8286], ["Si", 0.9827, 0.5935, 0.8166], ["Ga", 0.253, 0.2399, 0.868], ["O", 0.2237, 0.8158, 0.9678], ["Ga", 0.6342, 0.0036, 0.8255], ["O", 0.3204, 0.3217, 0.6496], ["O", 0.0301, 0.5355, 0.8446], ["O", 0.8586, 0.9171, 0.7617], ["O", 0.133, 0.0493, 0.657], ["O", 0.2821, 0.2506, 0.9108]]}, "definitions": "The barrier for holes is the channel's valence edge less the insulator's, and that for electrons is the insulator's conduction edge less the channel's. By our own rule, the glass's valence edge passes over one filled level for every 20 anions, which in oxides usually puts it 0.2 to 0.7 eV under the highest, and with nitrogen can put it further. Its conduction edge passes over up to as many empty levels that are spread over fewer than ten atoms.", "run_times": ["r²SCAN and HSE06 on the channel's crystal (8 atoms): 8 s on 16 vCPUs (Intel Xeon).", "melt, quench and vibrations of the glass with PET-MAD, 6 runs (116 atoms): 928 to 2,333 s each on 4 vCPUs (AMD EPYC, Intel Xeon).", "r²SCAN relaxation of the glass in the DFT code, 6 runs (116 atoms): 116 to 770 s each on 16 vCPUs (AMD EPYC, Intel Xeon).", "levels of the glass in the DFT code, once with HSE06 and twice with dielectric-dependent PBE0, 6 runs (116 atoms): 387 to 1,150 s each on 16 vCPUs (AMD EPYC, Intel Xeon).", "melt and quench of the insulator on the channel with PET-MAD, 10 runs (296 atoms): 733 to 2,081 s each on 16 vCPUs (AMD EPYC, Intel Xeon).", "r²SCAN relaxation of the stack in the DFT code, 10 runs (392 atoms): 234 to 680 s each on 16 vCPUs (Intel Xeon)."]}